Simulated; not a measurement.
{"formula": "CeMgI6", "space_group": "P-31m", "property": "band gap", "method": {"name": "HSE06, without phonons or spin–orbit coupling, but for the values that name the coupling", "program": "dft", "known_error": "In our three tests on gaps that end in an empty f level, HSE06 without spin–orbit coupling lay 0 to 1.1 eV above the measured optical gap."}, "notes": ["HSE06's band edges were sought on its k-mesh, at points where the ground state's bands lie at or near their edges, and where its own levels pointed to a narrower gap. So a place that symmetry doesn't fix is usually taken from those bands, and is only rough.", "The change that spin–orbit coupling makes to the gap is from HSE06 made self-consistent with it.", "Coordinates of k are in the reciprocal axes of the conventional cell.", "The remaining notes are on the crystal's structure and ground state.", "r²SCAN leaves the 4f electron of trivalent Ce at the Fermi level, which can make an insulator a metal. A partly filled 4f shell has several states in r²SCAN, and a calculation can end in one that is up to 0.1 eV per atom above the lowest."], "caution": "The crystal's structure or ground state is in some doubt; see the notes after the results.", "structure": {"cell": {"a": 7.258, "c": 7.221}, "sites": [["Ce", "1a", 0, 0, 0], ["Mg", "1b", 0, 0, 0.5], ["I", "6k", 0.3257, 0, 0.2602]], "relaxed_in": "r²SCAN+rVV10", "starting_structure": "a calculated one from the Alexandria database"}, "values": {"band_gap_eV": 1.57, "gap_type": "indirect", "valence_top_at": "near k = (0.67, −0.33, 0.01)", "conduction_bottom_at": "M", "least_direct_gap_eV": 1.6, "least_direct_gap_at": "near k = (0.67, −0.33, 0.01)", "band_gap_with_spin_orbit_eV": 1.41, "gap_type_with_spin_orbit": "direct, or nearly so", "least_direct_gap_with_spin_orbit_eV": 1.41}, "ground_state": {"method": "r²SCAN+rVV10", "program": "dft", "energy_above_hull_meV_per_atom": 69, "band_gap_eV": 0.69, "band_gap_with_spin_orbit_eV": 0.66, "magnetic_order": "none"}, "notes_on_the_results": {"notes": ["At their nearest, the two edges' k-points lie 0.29 Å⁻¹ apart.", "The remaining notes are on the crystal's structure and ground state.", "The crystal's relaxation began in space group C2/m with 8 atoms in the primitive cell, and ended within 0.03 Å of the higher symmetry of space group P-31m.", "Its Ce comes out tetravalent, with no moment, which is doubtful in a compound without N, O, F or Cl: in our tests Ce was trivalent in all 30 such compounds that had a gap and a measured structure, though most of their formulas ask for that. So the real crystal, if it exists, may have moments on Ce, and then a narrower gap or none, whatever the method's usual error."]}, "run_times": {"this_property": ["HSE06 single point with band energies, 2 runs (8 atoms): 28 s (12 k-points, bands at 1 k-point) and 4.3 min (45 k-points, bands at 8 k-points) on 16 vCPUs.", "HSE06+SOC single point with band energies (8 atoms, 12 k-points, bands at 1 k-point): 7.4 min on 16 vCPUs (Intel Xeon).", "Together these used 3.2 vCPU-hours."]}}